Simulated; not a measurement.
{"formula": "LiTlPaTe3", "space_group": "P2_1/m", "property": "magnetic ground state among collinear orders", "method": {"name": "r²SCAN+rVV10", "program": "dft", "known_error": "On compounds of Ce, Yb and the actinides in our tests, it told rightly whether a magnet has a net moment or is an antiferromagnet in 29 of 41, and gave moments to 30 of 43 that have no magnetic order. Its competing phases and elements may have used any of our builds. Put on one zero, their energies agreed within 0.13 meV per atom in nine of ten, but about one magnetic run in fifty ended in another state."}, "notes": ["The moments are spins alone, and a site's is that within a sphere whose radius is about 0.4 of its atom's shortest bond.", "The values with spin–orbit coupling rest on a further run, with no atom moved and the spins started along c. All the others leave it out.", "Few compounds of Pa have been made, so a missing competing phase is likelier than usual.", "A partly filled 5f shell has several states in r²SCAN, and a calculation can end in one that is up to 0.1 eV per atom above the lowest, with another gap and another ranking of the magnetic orders.", "The moments on protactinium are the spins alone, without the orbital moment, which opposes the spin and is usually as large or larger. The real moments on protactinium, and their order, may be quite different, or they may vanish.", "The fillings of the 5f orbitals in these states weren't compared, so some of the difference between them may not be a coupling of the spins.", "With moments on an open 5f shell, the gap in r²SCAN+rVV10 was typically one to two thirds of HSE06's in our tests, both without spin–orbit coupling, which may narrow them.", "With spin–orbit coupling a gap in r²SCAN+rVV10 is usually too narrow, so it needn't be nearer the real one than the gap without."], "caution": "Some of these results are doubtful; see the notes after them.", "values": {"magnetic_order": "antiferromagnetic", "kind_of_order_is_decided_in_this_method": true, "net_moment_μB_per_formula_unit": 0.0, "site_moments_μB": {"Pa": [1.05, -1.05]}, "with_spin_orbit": {"sizes_of_spin_moments_μB": {"Pa": 0.95}}, "without_it_on_the_same_k_points": {"sizes_of_spin_moments_μB": {"Pa": 1.05}}, "list_of_orders": [{"order": "the ground state's order (spins opposed in all of the Pa–Pa pairs at 4.40 Å, half at 4.57 Å, half at 7.90 Å and half at 8.18 Å)", "energy_meV_per_magnetic_atom": -62}, {"order": "parallel spins", "energy_meV_per_magnetic_atom": 0}, {"order": "spins opposed in none of the Pa–Pa pairs at 4.40 Å, none at 4.57 Å, all at 7.90 Å and all at 8.18 Å", "energy_meV_per_magnetic_atom": 0.2}, {"order": "spins opposed in none of the Pa–Pa pairs at 4.40 Å, none at 4.57 Å, none at 7.90 Å and all at 8.18 Å", "energy_meV_per_magnetic_atom": 0.3}]}, "structure": {"cell": {"a": 9.382, "b": 4.5, "c": 9.895, "beta": 103.91}, "sites": [["Li", "2e", 0.0805, 0.25, 0.0902], ["Tl", "2e", 0.1916, 0.25, 0.7492], ["Pa", "2e", 0.6771, 0.25, 0.6607], ["Te", "2e", 0.1122, 0.25, 0.3771], ["Te", "2e", 0.5538, 0.25, 0.3341], ["Te", "2e", 0.778, 0.25, 0.9732]], "relaxed_in": "r²SCAN+rVV10", "starting_structure": "a calculated one from the Alexandria database"}, "ground_state": {"method": "r²SCAN+rVV10", "program": "dft", "energy_above_hull_meV_per_atom": 30}, "notes_on_the_results": {"notes": ["By their coarse meshes of k-points, the list's energies can be several meV off.", "Spins are opposed in all of the Pa–Pa pairs at 4.50 Å and in half at 4.60 Å. The spins form alternating (012) layers, 3.3 Å apart.", "This is the lowest state found from ten collinear starts. The list's distances and energies, per Pa, are from rougher runs with fewer k-points, on the structure relaxed from parallel spins. With the two compared states relaxed and with the full k-points, this state lies 84 meV per Pa below parallel spins. The list leaves out further states, from +0.4 up. In the list, the states at 0, +0.2 and +0.3 are metals.", "The ground state's band edges weren't searched for again with spin–orbit coupling, so its gap with that may be too wide."]}}